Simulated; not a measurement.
{"formula": "KAg2CeCl8", "space_group": "P-1", "property": "refractive index and optical absorption", "method": {"name": "r²SCAN+rVV10 by independent particles, moved to HSE06's gap, without excitons, local fields, phonons or spin–orbit coupling", "program": "dft", "known_error": "We have no test on magnets, and in our tests on 54 other crystals with direct gaps over 1.2 eV, it missed the refractive index measured below the gap by 3% on average."}, "notes": ["The onsets share the error of HSE06's gap. We have no test on such magnets, and in our tests on 44 magnetic insulators of 3d metals HSE06 missed the measured gap by 0.7 eV on average.", "The remaining notes are on the crystal's structure and ground state.", "r²SCAN+rVV10 can choose the wrong magnetic order, or give one to a crystal that really has none."], "caution": "Some of these results are doubtful; see the notes after them.", "values": {"refractive_index_at_long_wavelengths": 3.71, "electronic_permittivity": 18.0, "refractive_index_at_589_nm": 1.57, "refractive_index_at_589_nm_by_polarisation": {"at 22° from a": 0.57, "at 39° from c": 2.0, "at 14° from b": 2.14}, "birefringence_at_long_wavelengths": 4.671, "birefringence_at_589_nm": 1.568, "abbe_number": null, "onset_of_direct_absorption_at_1_per_μm_eV": 0.48, "onset_above_band_gap_eV": 0.0, "onset_of_direct_absorption_at_10_per_μm_eV": 0.48, "direct_absorption_at_589_nm_per_μm": 12, "efficiency_of_an_ideal_solar_cell_0.5_μm_thick_by_direct_absorption_percent": 13.8}, "structure": {"cell": {"a": 6.345, "b": 6.256, "c": 8.763, "alpha": 97.43, "beta": 107.72, "gamma": 91.71}, "sites": [["K", "1a", 0, 0, 0], ["Ag", "2i", 0.4755, 0.3825, 0.7994], ["Ce", "1b", 0, 0, 0.5], ["Cl", "2i", 0.2117, 0.4812, 0.9595], ["Cl", "2i", 0.2323, 0.3644, 0.5123], ["Cl", "2i", 0.2343, 0.8266, 0.3234], ["Cl", "2i", 0.3025, 0.9293, 0.7693]], "relaxed_in": "r²SCAN+rVV10", "starting_structure": "a calculated one from the Alexandria database"}, "ground_state": {"method": "r²SCAN+rVV10", "program": "dft", "energy_above_hull_meV_per_atom": 74, "magnetic_order": "antiferromagnetic"}, "notes_on_the_results": {"notes": ["Every transition is moved up by 0.28 eV, which makes the least direct gap 0.48 eV, as in HSE06. That is also its band gap.", "The transition across r²SCAN+rVV10's least direct gap is weak: its Kane energy 2|p|²/m is 0.23 eV, as a mean over polarisations. No transition at that point up to 3.0 eV higher has a mean Kane energy of 1 eV. But absorption is strong just above that gap, so the transition across the least direct gap doesn't describe the edge.", "Some polarisation reaches 1 per μm at 0.48 eV, and at 1.37 eV all of them do, a spread of 0.89 eV. The first polarisation lies at 4° from a and the last at 39° from b, 85° apart. In between, the strongest absorption falls back to 0.39 per μm, at 1.10 eV.", "Up to 7 eV, the mean ε₂, smoothed by 0.1 eV, has peaks of 32 at 0.5 eV, 3.0 at 1.6 eV, 1.8 at 2.8 eV and 2.8 at 6.8 eV.", "Light of 589 nm lies above the direct gap, so the index there is the real part of a complex one, which we haven't tested and which can change fast with the wavelength. The mean index rises by 0.1650 from 656 to 486 nm, for an Abbe number of 3.5, which doesn't count, since the crystal absorbs at or near those wavelengths.", "The mean indices, the absorption, its onsets and the efficiency are from n and k averaged over the three principal polarisations, whose permittivities are the eigenvalues of the complex tensor. The electronic permittivity is the mean of those eigenvalues in the static limit, and so needn't be the mean index squared. At 589 nm the three polarisations have indices of 0.57, 2.01 and 2.12, and coefficients 4πk/λ of 16, 15 and 4.6 per μm. The onsets that are given for single polarisations are for linear ones, which needn't be these. Where the polarisations differ much, a real film or powder can be far from their mean, depending on its grains' size and orientation. Strong transitions at lower photon energies push at least one polarisation's ε₁ near or below zero there. Local fields and those transitions' lifetimes would move and weaken that resonance, so the values at this wavelength are only rough.", "Sunlight (AM1.5G) offers 66.8 mA/cm² above the band gap of 0.48 eV, of which a film 500 nm thick on a mirror, with no reflection at its front, absorbs 66.0. With only the radiative loss of a perfect absorber with that gap, a film's efficiency would be 13.8%. That is as uncertain as the absorption near the edge.", "At photon energies where a polarisation has a negative ε₁ and an ε₂ under 0.05, it reflects light and hardly absorbs it, so its k counts as zero in the absorption, the onsets and the efficiency. Part of the solar current comes from photon energies at which a polarisation has a negative ε₁, and a flat face would reflect over 90% of its light. Leaving those k out would lower the efficiency from 13.8 to 11.4%.", "The shift exceeds the gap that it corrects, so the strength of the absorption near the edge is uncertain. Where that absorption is strong, the index is uncertain too, even at long wavelengths. In a magnet one shift for all transitions is crude, and those within an ion's own shell, which colour many such crystals, are missing. r²SCAN+rVV10 misplaces the f levels of Ce, so the transitions from or to them are unreliable.", "The remaining notes are on the crystal's structure and ground state.", "In r²SCAN+rVV10, a gap as narrow as this crystal's is often half the real one, or less."]}, "run_times": {"this_property": ["HSE06 single point with band energies, 2 runs (24 atoms, 12 k-points, spin-polarised): 6.6 min (bands at 6 k-points) and 11 min (bands at 7 k-points) on 32 vCPUs.", "PBEsol+U single point (24 atoms, 6 k-points, spin-polarised): 42 s on 4 vCPUs (Intel Xeon).", "HSE06 single point (24 atoms, 12 k-points, spin-polarised): 4.3 min on 32 vCPUs (Intel Xeon).", "r²SCAN+rVV10 single point with independent-particle optics, 2 runs (24 atoms, 160 k-points, spin-polarised): 5.6 min (1 k-point for the optics, 55 empty bands) and 2.4 h (141 empty bands, k·p interpolation between the k-points) on 16 vCPUs (Intel Xeon).", "Together these used 51 vCPU-hours."]}}